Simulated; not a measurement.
{"material": "amorphous B₀.₈Ge₀.₂O₁.₆ on 4H-SiC", "family": "amorphous insulators on GaN and silicon carbide", "design": {"channel": "4H-SiC", "host": "B", "guest": "Ge", "share": 0.2, "nitrogen": 0}, "what": "one cell of amorphous B₀.₈Ge₀.₂O₁.₆", "formula": "B40Ge10O80", "method": "Quenched from the melt with the learned potential PET-MAD, which also gave the vibrations, and relaxed with its cell in r²SCAN (our DFT code). The gap with vibrations is from one snapshot, so its difference from the gap at rest is noisy. A gap is at Γ. It passes over one filled level for every 20 anions, and up to as many empty ones that are spread over fewer than ten atoms. The optical permittivity is from r²SCAN in VASP.", "check_against_measurements": {"summary": "Barriers for holes were compared with 18 photoemission values from three groups, mostly of simple oxides on GaN. A change of insulator within one group's values was 0.63 eV off, against 1.03 eV for predicting no change, but among the metal oxides alone it was hardly better than predicting no change. Barriers for electrons failed the same check (1.6 eV off, no better than no change), and oxynitrides, the interface's own dipole and the other properties are unchecked.", "properties": {"barrier for holes": {"bar": "missed, with an error in a change of 0.63 eV, where 0.5 was allowed and predicting no change gives 1.03", "least_change_taken_as_resolved": "0.65 eV"}}, "failed": {"barrier for electrons": "an error in a change of 1.63 eV, against a bar of 0.50 and 1.60 for predicting no change"}}, "known_limit": "Against 12 measured cases on GaN and SiC, ten of this method's conduction edges were within about 0.8 eV, as often high as low. MgO's was about 3 eV too low, and that of an oxide of Al and Ti 1.5 eV too high. So a change in the barrier for electrons between insulators was no better than predicting none.", "caveats": ["By our own rule, a cell is partly crystallised if its cations' strongest Bragg peak is over half a perfect crystal's. Glassy ones have 0.15 to 0.4 of it, and some lie between.", "The hybrid's gaps of these glasses can miss those of real films by about 2 eV either way. Silica's is 9.9 eV against a measured 8.9 (Afanas'ev and Stesmans, 2000), and MgO's barriers on GaN are 2.3 eV for holes and 0.1 for electrons, against a measured 1.2 and 2.8 (Supardan and colleagues, 2019)."], "quench_ps": 14.7, "partly_crystallised": false, "density_g_cm3": 2.156, "optical_permittivity_zz": 2.156, "gap_ev": {"r2scan": 5.287, "hse06": 6.557, "dielectric_dependent_pbe0": 9.644, "dielectric_dependent_pbe0_with_vibrations": 9.418}, "cations": {"B": {"anions_around": 3.025, "median_bond_angstrom": 1.369}, "Ge": {"anions_around": 4.2, "median_bond_angstrom": 1.751}}, "largest_force_left_ev_angstrom": 0.023, "structure_from_learned_potential": {"lattice_angstrom": [[12.308, 0.0, 0.0], [0.0, 12.308, 0.0], [0.0, 0.0, 12.308]], "sites_fractional": [["O", 0.0177, 0.1856, 0.939], ["O", 0.8573, 0.2686, 0.0857], ["O", 0.2799, 0.4739, 0.9312], ["O", 0.5396, 0.4059, 0.0436], ["B", 0.0227, 0.662, 0.6828], ["O", 0.3558, 0.2068, 0.6837], ["O", 0.3969, 0.3213, 0.34], ["O", 0.0271, 0.7728, 0.681], ["O", 0.6234, 0.0134, 0.3454], ["B", 0.2609, 0.9464, 0.6044], ["O", 0.7224, 0.3895, 0.4364], ["Ge", 0.0764, 0.6785, 0.3736], ["Ge", 0.1591, 0.1835, 0.9448], ["B", 0.1327, 0.4589, 0.4301], ["B", 0.9435, 0.7125, 0.045], ["B", 0.8616, 0.709, 0.4204], ["O", 0.2084, 0.2706, 0.8458], ["O", 0.5065, 0.4976, 0.8783], ["B", 0.6514, 0.0829, 0.6845], ["B", 0.1773, 0.8841, 0.3459], ["O", 0.8343, 0.9491, 0.7311], ["O", 0.1869, 0.87, 0.6375], ["O", 0.4028, 0.3219, 0.149], ["O", 0.3442, 0.9141, 0.5381], ["B", 0.7706, 0.4931, 0.878], ["B", 0.5731, 0.1124, 0.3325], ["O", 0.6827, 0.8701, 0.8182], ["O", 0.9309, 0.3917, 0.3592], ["O", 0.8624, 0.9433, 0.9628], ["O", 0.5764, 0.4674, 0.7034], ["O", 0.151, 0.5628, 0.3954], ["B", 0.5357, 0.5002, 0.9859], ["O", 0.2731, 0.9385, 0.3583], ["O", 0.7849, 0.4633, 0.9818], ["Ge", 0.9024, 0.1772, 0.195], ["B", 0.2019, 0.1748, 0.1673], ["O", 0.7975, 0.9352, 0.4849], ["B", 0.3694, 0.6654, 0.1178], ["O", 0.5154, 0.9296, 0.8926], ["O", 0.2175, 0.0543, 0.9345], ["B", 0.763, 0.3806, 0.5382], ["B", 0.9656, 0.9048, 0.981], ["O", 0.7991, 0.2109, 0.2942], ["O", 0.1669, 0.5391, 0.078], ["O", 0.5785, 0.5973, 0.023], ["O", 0.0538, 0.4352, 0.9033], ["B", 0.5685, 0.9307, 0.3948], ["O", 0.7814, 0.7469, 0.488], ["B", 0.4926, 0.3146, 0.0845], ["O", 0.5361, 0.2138, 0.0566], ["O", 0.4591, 0.9269, 0.3844], ["O", 0.6727, 0.0487, 0.5789], ["B", 0.913, 0.984, 0.6644], ["O", 0.5469, 0.1545, 0.2341], ["B", 0.7311, 0.8432, 0.4701], ["O", 0.1194, 0.3765, 0.3571], ["O", 0.7412, 0.458, 0.6127], ["B", 0.4126, 0.3014, 0.6682], ["O", 0.5839, 0.0248, 0.7467], ["O", 0.8488, 0.7719, 0.8007], ["B", 0.0219, 0.3429, 0.3137], ["B", 0.0709, 0.0301, 0.2484], ["O", 0.1695, 0.7824, 0.3922], ["O", 0.0162, 0.9601, 0.6459], ["O", 0.1959, 0.4552, 0.7172], ["O", 0.0507, 0.9643, 0.9407], ["O", 0.0179, 0.2675, 0.2345], ["B", 0.502, 0.4425, 0.7834], ["B", 0.8565, 0.6611, 0.7958], ["O", 0.6012, 0.7896, 0.0494], ["O", 0.839, 0.125, 0.9121], ["B", 0.8501, 0.0512, 0.9977], ["Ge", 0.8351, 0.405, 0.0991], ["O", 0.0174, 0.68, 0.2441], ["O", 0.1468, 0.0789, 0.1807], ["O", 0.1397, 0.4349, 0.5388], ["Ge", 0.04, 0.5168, 0.0194], ["Ge", 0.4308, 0.2461, 0.4535], ["O", 0.9307, 0.2189, 0.7691], ["B", 0.2642, 0.5238, 0.0289], ["B", 0.1598, 0.9649, 0.9661], ["B", 0.3165, 0.1366, 0.6075], ["O", 0.9379, 0.6131, 0.7361], ["O", 0.2561, 0.0498, 0.6432], ["O", 0.972, 0.07, 0.2686], ["O", 0.7533, 0.4294, 0.2136], ["Ge", 0.1837, 0.4093, 0.8489], ["O", 0.7354, 0.4194, 0.8021], ["O", 0.9624, 0.6887, 0.4615], ["O", 0.2879, 0.7402, 0.1083], ["B", 0.0791, 0.8652, 0.6559], ["B", 0.2966, 0.8437, 0.0673], ["O", 0.8701, 0.6867, 0.1251], ["B", 0.3581, 0.9248, 0.4287], ["B", 0.5533, 0.128, 0.1254], ["O", 0.6245, 0.8488, 0.4459], ["O", 0.9609, 0.4684, 0.1238], ["O", 0.3341, 0.1498, 0.4985], ["Ge", 0.5232, 0.9088, 0.0332], ["O", 0.8556, 0.0691, 0.104], ["Ge", 0.7986, 0.3499, 0.3237], ["O", 0.8282, 0.2911, 0.5643], ["O", 0.0927, 0.9285, 0.2923], ["O", 0.2045, 0.8787, 0.017], ["O", 0.9829, 0.6382, 0.9725], ["O", 0.984, 0.8139, 0.0373], ["O", 0.4545, 0.3286, 0.5681], ["O", 0.7817, 0.6001, 0.848], ["O", 0.699, 0.1762, 0.7228], ["B", 0.789, 0.8621, 0.7895], ["B", 0.6842, 0.4513, 0.7072], ["B", 0.9073, 0.6876, 0.2289], ["O", 0.4704, 0.6963, 0.1504], ["B", 0.5532, 0.6912, 0.075], ["O", 0.4259, 0.3653, 0.7591], ["O", 0.3556, 0.5623, 0.0799], ["O", 0.8351, 0.6976, 0.3129], ["O", 0.8665, 0.0752, 0.5972], ["O", 0.1981, 0.2325, 0.0717], ["O", 0.2745, 0.2088, 0.2449], ["O", 0.0996, 0.6005, 0.6326], ["O", 0.3879, 0.906, 0.0748], ["B", 0.9286, 0.1771, 0.8757], ["B", 0.3579, 0.282, 0.2421], ["O", 0.5795, 0.0254, 0.0911], ["O", 0.5472, 0.1694, 0.4247], ["B", 0.1418, 0.4975, 0.6304], ["B", 0.7727, 0.0214, 0.5452], ["B", 0.5965, 0.9414, 0.82], ["Ge", 0.8291, 0.2058, 0.6743]]}, "structure_after_r2scan": {"lattice_angstrom": [[13.137, -0.225, -0.638], [-0.225, 11.872, -0.534], [-0.638, -0.534, 12.101]], "sites_fractional": [["O", 0.041, 0.1836, 0.9057], ["O", 0.9129, 0.2589, 0.0643], ["O", 0.2562, 0.5074, 0.9557], ["O", 0.5429, 0.3711, 0.0463], ["B", 0.0031, 0.6785, 0.7029], ["O", 0.3483, 0.1971, 0.6991], ["O", 0.4041, 0.3177, 0.3656], ["O", 0.0034, 0.793, 0.7256], ["O", 0.5355, 0.9516, 0.3655], ["B", 0.2174, 0.9559, 0.6262], ["O", 0.7188, 0.3456, 0.3874], ["Ge", 0.0654, 0.739, 0.3818], ["Ge", 0.173, 0.2012, 0.9142], ["B", 0.1259, 0.525, 0.4354], ["B", 0.986, 0.7437, 0.0315], ["B", 0.8585, 0.7341, 0.3841], ["O", 0.2032, 0.2976, 0.8216], ["O", 0.5425, 0.4976, 0.9076], ["B", 0.6527, 0.0711, 0.688], ["B", 0.2024, 0.9227, 0.3533], ["O", 0.8219, 0.9066, 0.7133], ["O", 0.1474, 0.8837, 0.6636], ["O", 0.4298, 0.3236, 0.1762], ["O", 0.3018, 0.9096, 0.5868], ["B", 0.7883, 0.4446, 0.8461], ["B", 0.5003, 0.0576, 0.3635], ["O", 0.7292, 0.9079, 0.8735], ["O", 0.9226, 0.4001, 0.3513], ["O", 0.9089, 0.9275, 0.904], ["O", 0.5952, 0.4524, 0.7318], ["O", 0.1469, 0.6391, 0.429], ["B", 0.5446, 0.4793, 0.0182], ["O", 0.303, 0.9094, 0.3898], ["O", 0.7818, 0.3787, 0.9302], ["Ge", 0.9416, 0.1672, 0.1763], ["B", 0.2175, 0.1995, 0.1366], ["O", 0.7635, 0.9258, 0.4674], ["B", 0.3598, 0.6824, 0.127], ["O", 0.5573, 0.9355, 0.9095], ["O", 0.2363, 0.0742, 0.901], ["B", 0.7287, 0.3351, 0.4982], ["B", 0.0131, 0.9069, 0.9365], ["O", 0.8348, 0.1827, 0.2567], ["O", 0.1495, 0.5201, 0.108], ["O", 0.5563, 0.5705, 0.0953], ["O", 0.0473, 0.4348, 0.898], ["B", 0.5299, 0.8758, 0.4445], ["O", 0.7692, 0.7304, 0.4331], ["B", 0.508, 0.2971, 0.1148], ["O", 0.5515, 0.1928, 0.111], ["O", 0.4487, 0.8612, 0.5034], ["O", 0.6543, 0.0365, 0.575], ["B", 0.8859, 0.976, 0.6695], ["O", 0.5069, 0.1198, 0.2741], ["B", 0.7107, 0.8204, 0.4517], ["O", 0.0942, 0.4546, 0.3446], ["O", 0.6617, 0.3904, 0.5624], ["B", 0.4187, 0.284, 0.6936], ["O", 0.6102, 0.0018, 0.7521], ["O", 0.8216, 0.7473, 0.8278], ["B", 0.0165, 0.3739, 0.3134], ["B", 0.1154, 0.0525, 0.2166], ["O", 0.1258, 0.8722, 0.4039], ["O", 0.9882, 0.9751, 0.666], ["O", 0.183, 0.4994, 0.7306], ["O", 0.0839, 0.9643, 0.8879], ["O", 0.0326, 0.2813, 0.2471], ["B", 0.531, 0.4295, 0.811], ["B", 0.8533, 0.6432, 0.805], ["O", 0.5902, 0.7638, 0.058], ["O", 0.8699, 0.1146, 0.8785], ["B", 0.8873, 0.0387, 0.9574], ["Ge", 0.8436, 0.378, 0.0665], ["O", 0.0259, 0.7142, 0.2393], ["O", 0.1474, 0.1108, 0.1294], ["O", 0.146, 0.4834, 0.5372], ["Ge", 0.035, 0.5196, 0.0217], ["Ge", 0.395, 0.2323, 0.4723], ["O", 0.9251, 0.2442, 0.759], ["B", 0.241, 0.5325, 0.0655], ["B", 0.1889, 0.9745, 0.9186], ["B", 0.2783, 0.1503, 0.6144], ["O", 0.9277, 0.612, 0.7376], ["O", 0.2082, 0.0698, 0.6381], ["O", 0.0197, 0.0639, 0.243], ["O", 0.7625, 0.3865, 0.1724], ["Ge", 0.17, 0.437, 0.8508], ["O", 0.7635, 0.3872, 0.7353], ["O", 0.9515, 0.7394, 0.4477], ["O", 0.2952, 0.7522, 0.0719], ["B", 0.0489, 0.8848, 0.6864], ["B", 0.3163, 0.8498, 0.0242], ["O", 0.9044, 0.7386, 0.0924], ["B", 0.3501, 0.8944, 0.4932], ["B", 0.5483, 0.1034, 0.1743], ["O", 0.6099, 0.8059, 0.4615], ["O", 0.9311, 0.4946, 0.0934], ["O", 0.2763, 0.1803, 0.5074], ["Ge", 0.5397, 0.8974, 0.0407], ["O", 0.8988, 0.0494, 0.0663], ["Ge", 0.8104, 0.3237, 0.2937], ["O", 0.8012, 0.2669, 0.5441], ["O", 0.1862, 0.9861, 0.2662], ["O", 0.2349, 0.8858, 0.9593], ["O", 0.0226, 0.6534, 0.9743], ["O", 0.0359, 0.8443, 0.0204], ["O", 0.4508, 0.3096, 0.5946], ["O", 0.8097, 0.5559, 0.8564], ["O", 0.6954, 0.1758, 0.7282], ["B", 0.8136, 0.8643, 0.8207], ["B", 0.6689, 0.4105, 0.6743], ["B", 0.9249, 0.7279, 0.2022], ["O", 0.4579, 0.7187, 0.1644], ["B", 0.5372, 0.6828, 0.1055], ["O", 0.4567, 0.345, 0.7911], ["O", 0.3245, 0.5755, 0.136], ["O", 0.8485, 0.7314, 0.2704], ["O", 0.8351, 0.0632, 0.6099], ["O", 0.2206, 0.2621, 0.0472], ["O", 0.2835, 0.2239, 0.2306], ["O", 0.0744, 0.6298, 0.6441], ["O", 0.4073, 0.9079, 0.0371], ["B", 0.9474, 0.1828, 0.8499], ["B", 0.3737, 0.2864, 0.2548], ["O", 0.5887, 0.0027, 0.1422], ["O", 0.4611, 0.1073, 0.455], ["B", 0.1325, 0.5373, 0.6383], ["B", 0.747, 0.0088, 0.5453], ["B", 0.6358, 0.9475, 0.8463], ["Ge", 0.8075, 0.2278, 0.68]]}, "run_times": ["r²SCAN and HSE06 on the channel's crystal in our DFT code (8 atoms): 8 s on 16 vCPUs (Intel Xeon).", "melt, quench and vibrations of the glass with PET-MAD, 6 runs (130 atoms): 2,185 to 4,788 s each on 4 vCPUs (AMD EPYC, Intel Xeon).", "r²SCAN relaxation of the glass in our DFT code, 6 runs (130 atoms): 280 to 979 s each on 16 vCPUs (AMD EPYC, Intel Xeon).", "levels of the glass in our DFT code, once with HSE06 and twice with dielectric-dependent PBE0, 6 runs (130 atoms): 328 to 1,250 s each on 16 vCPUs (AMD EPYC, Intel Xeon).", "melt and quench of the insulator on the channel with PET-MAD, 10 runs (297 atoms): 1,166 to 2,501 s each on 16 vCPUs (AMD EPYC, Intel Xeon).", "r²SCAN relaxation of the stack in our DFT code, 10 runs (393 atoms): 218 to 578 s each on 16 vCPUs (AMD EPYC, Intel Xeon)."]}